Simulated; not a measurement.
{"formula": "AgAuZn", "space_group": "Imm2", "property": "relaxed structure and formation energy", "method": {"name": "r²SCAN", "program": "dft", "known_error": "On alloys and other crystals with few anions or none in our tests, it missed measured formation enthalpies by 0.05 eV per atom and volumes by 1.5% on average. Its competing phases and elements may have used any of our builds. Put on one zero, their energies agreed within 0.13 meV per atom in nine of ten, but about one magnetic run in fifty ended in another state."}, "notes": ["A learned potential took the relaxation's first steps, and DFT finished it. No distortion of lower symmetry was looked for, except any that an order of spins or orbitals brings, so the crystal may be unstable against one.", "The values with spin–orbit coupling rest on a further run, with no atom moved. All the others leave it out.", "The hull is built from a list of measured and predicted phases of these elements, in the same method. Most of those were relaxed by a learned potential and then loosely by DFT, which in a few left the potential's cell as it was.", "In our tests the cohesive energies of 22 transition metals missed by 0.4 eV per atom on average, and a compound carries its elements' errors in proportion.", "The states at the Fermi level are averaged over about 0.1 eV.", "The formation energy is relative to fcc Ag, fcc Au and hcp Zn."], "caution": "Some of these results are doubtful; see the notes after them.", "structure": {"cell": {"a": 3.02, "b": 3.394, "c": 9.488}, "sites": [["Ag", "2a", 0, 0, 0], ["Au", "2a", 0, 0, 0.3108], ["Zn", "2a", 0, 0, 0.6611]], "relaxed_in": "r²SCAN", "before_relaxation": {"source": "a calculated one from the Alexandria database", "space_group": "Imm2", "cell": {"a": 3.003, "b": 3.57, "c": 9.411}, "sites": [["Ag", "2a", 0, 0, 0], ["Au", "2a", 0, 0, 0.3134], ["Zn", "2a", 0, 0, 0.6621]]}}, "values": {"formation_energy_eV_per_atom": -0.125, "energy_above_hull_meV_per_atom": 43, "cohesive_energy_eV_per_atom": 2.71, "band_gap_eV": 0.0, "states_at_fermi_level_per_eV_per_atom": 0.25, "unenhanced_sommerfeld_coefficient_mJ_per_K2_per_mol_of_atoms": 0.59, "density_g_per_cm3": 12.64, "volume_Å3_per_atom": 16.21, "magnetic_order": "none", "formation_energy_with_spin_orbit_eV_per_atom": -0.128, "band_gap_with_spin_orbit_eV": 0.0, "states_at_fermi_level_with_spin_orbit_per_eV_per_atom": 0.25, "dimensions_of_bonding": 3, "is_polar": true, "nearest_neighbours_Å": {"Au–Zn": 2.68, "Ag–Zn": 2.74}, "neighbours": {"Ag": "5 Zn (4 at 2.74 and 1 at 3.22 Å), 5 Au (4 at 2.90 and 1 at 2.95 Å) and 2 Ag at 3.02 Å", "Au": "4 Zn at 2.68 Å, 5 Ag (4 at 2.90 and 1 at 2.95 Å) and 2 Au at 3.02 Å", "Zn": "4 Au at 2.68 Å, 5 Ag (4 at 2.74 and 1 at 3.22 Å) and 2 Zn at 3.02 Å"}, "lowest_mixture_of_other_formulas": [{"formula": "Ag2AuZn", "space_group": "I4/mmm", "share_of_atoms": 0.667, "formation_energy_eV_per_atom": -0.116, "structure_is_from": "Alexandria"}, {"formula": "AuZn", "space_group": "P2_13", "share_of_atoms": 0.333, "formation_energy_eV_per_atom": -0.232, "structure_is_by_analogy": true}], "energy_above_that_mixture_meV_per_atom": 29}, "notes_on_the_results": {"notes": ["The crystal lies 43 meV per atom above another structure of this formula, one built by analogy with a form of CeAuZn, in space group P6_3/mmc. That structure has a formation energy of −0.169 eV per atom and 16.4 Å³ per atom, and is listed with 6 atoms in its primitive cell. On its own mesh of k-points, that structure's gap is zero in r²SCAN.", "The AuZn in the mixture lies 10 meV per atom below a measured form, which is in space group Pm-3m (COD 1510322).", "No lower state came from starting with parallel spins."]}, "run_times": {"relaxation_and_ground_state": ["The learned potential PET-MAD, first guess at the structure, which DFT may not use (3 atoms): 11 s on 4 vCPUs (AMD EPYC).", "r²SCAN single point, 4 runs (3 atoms): from 4 s (200 k-points, spin-polarised) to 10 s (720 k-points, spin-polarised, light settings) on 4 vCPUs, summing to 28 s.", "r²SCAN relaxation (3 atoms, 784 k-points, 6 steps): 11 s on 4 vCPUs (AMD EPYC).", "r²SCAN relaxation (3 atoms, 4,500 k-points, 7 steps): 19 s on 16 vCPUs (AMD EPYC).", "r²SCAN single point with band energies (3 atoms, 972 k-points, bands at 645 k-points): 32 s on 4 vCPUs (Intel Xeon).", "r²SCAN single point with density of states (3 atoms, 3,087 k-points): 18 s on 4 vCPUs (AMD EPYC).", "r²SCAN+SOC single point with density of states (3 atoms, 3,087 k-points): 42 s on 16 vCPUs (Intel Xeon).", "Together these used 23 vCPU-minutes."]}}